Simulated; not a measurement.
{"formula": "CaAl3AmO7", "space_group": "P2_1", "property": "effective masses", "method": {"name": "r²SCAN without spin–orbit coupling or phonons, as the bare bands' conductivity masses, averaged over each edge's carriers at 300 K", "program": "The DFT code and BoltzTraP2 26.3.1"}, "notes": ["A carrier's mass is the harmonic mean over directions.", "The distance to the next band is the least at one k-point, among the states within 0.1 eV of the edge.", "A density-of-states mass is that of one band with both spins which would hold as many carriers.", "The moments are held in their order, which a real crystal may have lost at 300 K. Another order, even of nearly the same energy, can halve or double a heavy mass.", "Values are capped at 50 mₑ. A heavier mass is only rough, and the interpolation's noise can make it far too light.", "In reality an actinide's 5f bands are much changed by spin–orbit coupling and by correlation, which are left out, so the figures for any edge that is made of them are only a rough guide.", "Coordinates of k are in the reciprocal axes of the conventional cell.", "The remaining notes are on the crystal's structure and ground state.", "Nearly all the compounds of Am from which the hull is built are copies of like elements' compounds, so a missing competing phase is likelier than usual.", "A partly filled 5f shell has several states in r²SCAN, and a calculation can end in one that is up to 0.1 eV per atom above the lowest, with another gap and another ranking of the magnetic orders. In our tests against measurement, r²SCAN bound trivalent americium too weakly, by about 0.8 eV for each Am atom, and tetravalent by 0.4. So it can make americium divalent where it really isn't.", "The ground state's moments on americium are the spins alone, without the orbital moments that spin–orbit coupling brings. In trivalent americium, the usual kind, the orbital moment cancels the spin, so americium may really have no moment.", "r²SCAN puts the filled 5f levels of americium too high and the empty ones too low, so the real gap may be much wider than r²SCAN's, as it was by 1.5 to 2 eV in our tests of three dioxides.", "With spin–orbit coupling a gap in r²SCAN is usually too narrow, so it needn't be nearer the real one than the gap without.", "r²SCAN can choose the wrong magnetic order, or give one to a crystal that really has none."], "caution": "Some of these results are doubtful; see the notes after them.", "values": {"electron_mass_mₑ": 22, "electron_masses_by_direction_mₑ": {"along b": 7.7, "along [101]": "over 50", "at 24° from [10−1]": "over 50"}, "electron_density_of_states_mass_mₑ": 12, "effective_density_of_conduction_states_at_300_K_per_cm3": 1.1e+21, "conduction_bottom_at": "zone-boundary point k = (0, 0, 0.5)", "distance_to_the_next_conduction_band_of_its_spin_eV": 0.0, "distance_to_the_conduction_bottom_of_the_other_spin_eV": 2.23, "hole_mass_mₑ": 44, "hole_masses_by_direction_mₑ": {"along b": 22, "along a": 48, "along c": "over 50"}, "hole_density_of_states_mass_mₑ": 15, "effective_density_of_valence_states_at_300_K_per_cm3": 1.4e+21, "valence_top_at": "zone-boundary point k = (0.5, 0, 0)", "distance_to_the_next_valence_band_of_its_spin_eV": 0.0, "distance_to_the_valence_top_of_the_other_spin_eV": 2.02}, "structure": {"cell": {"a": 5.119, "b": 7.744, "c": 7.752, "beta": 89.94}, "sites": [["Ca", "2a", 0.0231, 0, 0.4214], ["Al", "2a", 0.4566, 0.486, 0.8895], ["Al", "2a", 0.4641, 0.1985, 0.6029], ["Al", "2a", 0.4981, 0.3415, 0.2418], ["Am", "2a", 0.0047, 0.6807, 0.0933], ["O", "2a", 0.1978, 0.6972, 0.3814], ["O", "2a", 0.2048, 0.9794, 0.1009], ["O", "2a", 0.2886, 0.4204, 0.0797], ["O", "2a", 0.3064, 0.6874, 0.8615], ["O", "2a", 0.307, 0.0086, 0.676], ["O", "2a", 0.3161, 0.3554, 0.7331], ["O", "2a", 0.3215, 0.2349, 0.4016]], "relaxed_in": "r²SCAN", "starting_structure": "a guess, made by putting other elements into another crystal's structure, with its cell estimated from like compounds, by learned potentials and a fit to DFT's volumes"}, "ground_state": {"method": "r²SCAN", "program": "dft", "energy_above_hull_meV_per_atom": 20, "magnetic_order": "ferromagnetic", "kind_of_order_is_decided_in_this_method": false}, "notes_on_the_results": {"notes": ["Electrons, whose edge lies at the zone-boundary point k = (0, 0, 0.5): 7.74 mₑ along b, 400 along [101] and 490 at 24° from [10−1], with a harmonic mean of 22.4. Their density-of-states mass, that of one band with both spins which would hold as many carriers as all their valleys do, is 12.2 mₑ. At the edge's own wavevector, the next band of its spin lies 0.11 eV higher. Among the states within 0.1 eV of the edge, that vertical distance falls to zero. The other spin's edge lies about 2.23 eV higher.", "Holes, whose edge lies at the zone-boundary point k = (0.5, 0, 0): 21.8 mₑ along b, 48.1 along a and 810 along c, with a harmonic mean of 44.2. Their density-of-states mass, that of one band with both spins which would hold as many carriers as all their valleys do, is 14.6 mₑ. At the edge's own wavevector, the next band of its spin lies 0.11 eV lower. Among the states within 0.1 eV of the edge, that vertical distance falls to zero. The other spin's edge lies about 2.02 eV lower.", "The gap of these bands, 0.74 eV, is well under HSE06's, 3.42, so their edges may be other states than the real ones, or have other shapes.", "The remaining notes are on the crystal's structure and ground state.", "The magnetic order is undecided, since the lowest states are too close to rank with confidence."], "on_the_method": {"known_error": "We have no test on magnets or on bands as narrow as its electrons' and holes', whose masses depend strongly on the functional, and whose real carriers often hop as small polarons."}}, "run_times": {"this_property": ["r²SCAN single point with band energies, 5 runs (24 atoms, 128 k-points, spin-polarised): from 2.7 min (bands at 53 k-points) to 6.3 min (bands at 284 k-points) on 16 vCPUs (Intel Xeon), summing to 23 min.", "BoltzTraP2, band interpolation and Boltzmann transport (24 atoms, 8 bands, 297 irreducible k-points): 6 s on 4 vCPUs (AMD EPYC).", "Together these used 6.1 vCPU-hours."]}}